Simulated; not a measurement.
{"title": "First ligand exchange, on AlN(10-10), with one NH₂ on each top Al and one H on each top N: MoO₂Cl₂ binds at N–H and loses Cl as HCl", "sort": "first ligand exchange", "process": "Steps of this sort occur in a precursor's half-cycle of atomic layer deposition. These molecules and this surface are one of many combinations that were calculated for comparison, and need not be a working process.", "equation": "N–H* + MoO₂Cl₂ → N–MoO₂Cl* + HCl", "notation": "A star marks what is bound to the surface.", "surface": "AlN(10-10), with one NH₂ on each top Al and one H on each top N", "molecules": ["MoO₂Cl₂, dichlorodioxomolybdenum", "HCl, hydrogen chloride"], "series": [{"series": "on several surfaces: MoO₂Cl₂ binds at X–H and loses Cl as HCl", "what_changes": "the surface", "here": "AlN(10-10), with one NH₂ on each top Al and one H on each top N"}], "method": {"slab": "The slab was cut from the bulk crystal, with 4 bilayers and the same ending on its back. That and the lowest 2 bilayers are held. The best arrangements from annealing with the learned potential PET-MAD-S were at most 0.01 eV lower in DFT. The cell has r²SCAN+rVV10's own lattice constants. For this record DFT relaxed all but the 72 held atoms of the slab's 144 (Al₄₈N₆₀H₃₆), in a periodic cell of 10.56 by 9.95 Å at 118° (0.93 nm²) that is 30 Å high.", "dft": "Plane-wave PAW DFT in our DFT code, with a cutoff of 540 eV (around which the plane waves fade out), the Γ point alone, Gaussian smearing of 0.01 eV and a dipole correction. Each gas is one molecule in a box, at the same cutoff. Structures were converged on r²SCAN+rVV10's own forces, to 0.03 eV/Å unless a doubt says otherwise, by our optimiser, in which a learned potential only chooses the next point. Each energy is then a single point with a search for lower electronic states, magnetic ones included. The values in HSE06-D3(BJ), rev-vdW-DF2, RPBE and ωB97M-V are such single points on r²SCAN+rVV10's structures, and not those methods' own minima or saddles. RPBE has no dispersion term, so can put a state that dispersion binds, as it does a large adsorbed molecule, far too high.", "search": "Paths were searched with the potential PET-MAD (PET-MAD-S 1.6, learned from r²SCAN without spin), with D3(BJ) added. From 30 choices of reacting atoms it relaxed 215 poses with the bonds half made, tried to climb from 32 of them to saddles, and drove the bonds from 20 other starts, and found 24 paths, repeats included. The choices were of these sorts: at an NH₂ bonded to one Al, with that group's own hydrogen; at an NH₂ bonded to one Al, with the proton brought to an NH₂ bonded to one Al; at an NH bonded to three Al, with that group's own hydrogen; at an NH bonded to three Al, with the proton brought to an NH₂ bonded to one Al; at an NH₂ bonded to one Al, with the proton of a neighbour, an NH bonded to three Al; at an NH₂ bonded to one Al, with the proton of a neighbour, an NH₂ bonded to one Al; at an NH bonded to three Al, with the proton of a neighbour, an NH₂ bonded to one Al; at an NH bonded to three Al, with the proton of a neighbour, an NH bonded to three Al; and 4 more. A second learned potential made 185 further searches for saddles and relaxed 200 poses of the adsorbed gas. The path that is given began as the second potential's proposal. 10 of the lowest paths were then tried in DFT. The record gives one that runs downhill from the gas if there is one, and otherwise the lowest, preferring those without side reactions. Each saddle has a negative curvature in DFT, and was followed down on both sides. A lower path, or another reaction altogether, may exist. Any barrier between the gas and the path's start wasn't searched for in DFT.", "zero_point_terms": "They are harmonic, from the vibrations of 13 atoms at and around the reacting bonds, with all the others held. Each is for r²SCAN+rVV10's own states, and needn't suit a method whose value is between others.", "warnings": "The optimiser's points go through the program's interface for dynamics, which can warn of a trajectory's energy whenever the search jumps to an unrelated structure. A real change of electronic state at a given structure shows against its single point, and is then listed as a doubt."}, "known_errors": ["This sort of step missed our check against measurements. Against 4 measured apparent activation energies, of silanes with silica's OH and of water with Al–CH₃, with zero-point terms added, r²SCAN+rVV10 was off by 0.27 eV on average (31% of their mean size), and too low in 2. On the same structures the error was 0.26 eV (30%) in HSE06-D3(BJ), 0.28 eV (33%) in rev-vdW-DF2, 0.48 eV (56%) in RPBE. Of 5 differences over 0.3 eV between those cases, r²SCAN+rVV10 had the right sign in 3, and was off by 0.45 eV (55%) on average. One reference was measured in supercritical CO₂, and one is our slope through two measured rates. No barrier of a metal precursor, or on a nitride, was checked. As a rough test of energies, one molecule's ligand exchanges in r²SCAN+rVV10 released this share of a whole cycle's measured heat, which includes the film's condensation: 72% for Al₂O₃.", "In 97 random steps of this kind, searched with one potential, a second search with twice the tries found a path more than 0.1 eV lower, or one with no barrier, in 16, where barriers averaged 0.9 eV. Three slower ones hadn't ended, and neither search can find a mechanism that wasn't among its routes.", "On our structures, mostly of non-metals, VASP's single points repeated 133 of r²SCAN+rVV10's barriers to 0.008 eV on average (1% of their mean size), and 159 reaction energies to 0.012 eV (1%). A finer k-mesh moved such values by under 0.01 eV on average (under 1%), and by 0.17 eV at most.", "Energies are electronic ones, extrapolated to no smearing, with no zero-point, thermal or entropy terms and no spin–orbit coupling. They hold for this slab and coverage, and the slab's size wasn't varied for this case."], "doubts": ["Some of these results are doubtful; see the notes after them."], "reacting_bonds": {"site_and_mechanism": "at an NH₂ bonded to one Al, with the proton brought to an NH₂ bonded to one Al (as the search began, since a pair that it drew together doesn't meet on the path)", "bonds_to_form": ["Mo145–N103"], "bonds_to_break": ["N103–H105", "Mo145–Cl148"], "pairs_that_the_search_drew_together": ["H105–Cl148", "H105–N97"]}, "outcome": "Two saddles were found on the path. The path's largest rise is from the adsorbed complex to the products apart.", "values": [{"quantity": "barrier", "definition": "The energy of saddle 1 less that of the adsorbed complex. It's the path's largest rise from a minimum to a later saddle. The path itself starts 0.29 eV above the latter, and no barrier between those two was calculated.", "eV": {"r²SCAN+rVV10": 0.65, "HSE06-D3(BJ)": 0.66, "rev-vdW-DF2": 0.57, "RPBE": 0.48, "ωB97M-V": 0.87}, "agreement": "The slab's 4 methods with dispersion span 0.30 eV, or 46% of r²SCAN+rVV10's value.", "zero_point_term_to_add_eV": {"r²SCAN+rVV10": -0.15}}, {"quantity": "saddle's energy from the gas", "definition": "The energy of saddle 1 less that of the reactants apart. It's negative where the saddle lies below the gas's level.", "eV": {"r²SCAN+rVV10": -0.98, "HSE06-D3(BJ)": -1.16, "rev-vdW-DF2": -0.79, "RPBE": 0.37, "ωB97M-V": -0.81}, "agreement": "The slab's 4 methods with dispersion agree on the sign, and span 0.37 eV, or 38% of r²SCAN+rVV10's value. RPBE, without dispersion, has the opposite sign to r²SCAN+rVV10.", "zero_point_term_to_add_eV": {"r²SCAN+rVV10": -0.04}}, {"quantity": "reverse barrier", "definition": "The energy of saddle 1 less that of the path's end. It's the largest such rise on the way back from the path's end.", "eV": {"r²SCAN+rVV10": 0.52, "HSE06-D3(BJ)": 0.62, "rev-vdW-DF2": 0.53, "RPBE": 0.49, "ωB97M-V": 0.56}, "agreement": "The slab's 4 methods with dispersion span 0.10 eV, or 19% of r²SCAN+rVV10's value.", "zero_point_term_to_add_eV": {"r²SCAN+rVV10": -0.08}}, {"quantity": "largest rise", "definition": "Each method's own largest rise from one state to a later one, between the reactants and the products, among the states that it calculated. In r²SCAN+rVV10 it's from the adsorbed complex to the products apart.", "eV": {"r²SCAN+rVV10": 1.45, "HSE06-D3(BJ)": 1.4, "rev-vdW-DF2": 1.29, "RPBE": 0.69, "ωB97M-V": 1.42}, "agreement": "The slab's 4 methods with dispersion span 0.16 eV, or 11% of r²SCAN+rVV10's value.", "zero_point_term_to_add_eV": {"r²SCAN+rVV10": -0.25}}, {"quantity": "adsorption energy", "definition": "The energy of the adsorbed complex less that of the reactants apart. It's negative where the gas binds, before it reacts. Only places near the reacting sites were searched.", "eV": {"r²SCAN+rVV10": -1.63, "HSE06-D3(BJ)": -1.83, "rev-vdW-DF2": -1.36, "RPBE": -0.11, "ωB97M-V": -1.68}, "agreement": "The slab's 4 methods with dispersion agree on the sign, and span 0.47 eV, or 29% of r²SCAN+rVV10's value. RPBE, without dispersion, has the same sign as r²SCAN+rVV10.", "zero_point_term_to_add_eV": {"r²SCAN+rVV10": 0.11}}, {"quantity": "reaction energy", "definition": "The energy of the products apart less that of the reactants apart. It's negative where the step releases energy. The surface after was relaxed from this path's end, and may not be in its lowest form.", "eV": {"r²SCAN+rVV10": -0.18, "HSE06-D3(BJ)": -0.43, "rev-vdW-DF2": -0.07, "RPBE": 0.58, "ωB97M-V": -0.26}, "agreement": "The slab's 4 methods with dispersion agree on the sign, and span 0.36 eV, or 200% of r²SCAN+rVV10's value. RPBE, without dispersion, has the opposite sign to r²SCAN+rVV10.", "zero_point_term_to_add_eV": {"r²SCAN+rVV10": -0.14}}, {"quantity": "reaction energy to the lowest product found", "definition": "The same equation's energy, to the lowest product of a separate search over sites and conformers, which a learned potential proposed and DFT relaxed. No path to that product was calculated. This case's series take this value. Its route or site, before it relaxed: at an NH₂ bonded to one Al, with that group's own hydrogen. In it N103 is bonded to H104, Al87 and Mo145; Mo145 is bonded to O146, O147, N103, N97 and Cl148.", "eV": {"r²SCAN+rVV10": -0.46, "HSE06-D3(BJ)": -0.72, "rev-vdW-DF2": -0.35, "RPBE": 0.46, "ωB97M-V": -0.5}, "agreement": "The slab's 4 methods with dispersion agree on the sign, and span 0.37 eV, or 80% of r²SCAN+rVV10's value. RPBE, without dispersion, has the opposite sign to r²SCAN+rVV10."}, {"quantity": "reaction energy before anything leaves", "definition": "The energy of the path's end less that of the reactants apart. At the path's end the acid is a salt, with its proton on N97, 2.0 Å from the halide.", "eV": {"r²SCAN+rVV10": -1.5, "HSE06-D3(BJ)": -1.78, "RPBE": -0.12, "ωB97M-V": -1.37}, "zero_point_term_to_add_eV": {"r²SCAN+rVV10": 0.04}}, {"quantity": "desorption energy of what leaves", "definition": "The energy of the products apart less that of the path's end. It includes the surface's relaxation afterwards, and no barrier to it was searched for. At the path's end the acid is a salt, with its proton on N97, 2.0 Å from the halide.", "eV": {"HSE06-D3(BJ)": 1.35, "rev-vdW-DF2": 1.25, "RPBE": 0.69, "ωB97M-V": 1.11}, "zero_point_term_to_add_eV": {"r²SCAN+rVV10": -0.18}}], "rate_constants": {"about": "log₁₀ of rates in s⁻¹ over one saddle at one site, by harmonic transition-state theory. Each takes its method's energies, and r²SCAN+rVV10's quantum vibrations of the atoms that the zero-point terms cover, with those under 50 cm⁻¹ raised to that. The spread is that of the methods with dispersion. It isn't the whole error, since tunnelling, other paths, anharmonic motion and the other atoms' entropy are left out. None is given where a barrier is too low for the theory, or from a molecule that the method binds by under 3kT. They haven't been checked against measurements, and aren't rates of growth or etching.", "tables": [{"of": "From the adsorbed complex over saddle 1. The molecule can desorb instead, so this doesn't rank gases by how readily they react. The products lie above this saddle, so the whole step can be far slower.", "rates": [{"celsius": 100, "log10_per_second": {"r²SCAN+rVV10": 6.1, "HSE06-D3(BJ)": 5.9, "rev-vdW-DF2": 7.1, "RPBE": null, "ωB97M-V": 3.1}, "spread_in_decades": 4.0}, {"celsius": 200, "log10_per_second": {"r²SCAN+rVV10": 7.6, "HSE06-D3(BJ)": 7.4, "rev-vdW-DF2": 8.3, "RPBE": null, "ωB97M-V": 5.2}, "spread_in_decades": 3.1}, {"celsius": 300, "log10_per_second": {"r²SCAN+rVV10": 8.5, "HSE06-D3(BJ)": 8.4, "rev-vdW-DF2": 9.2, "RPBE": null, "ωB97M-V": 6.6}, "spread_in_decades": 2.6}, {"celsius": 400, "log10_per_second": {"r²SCAN+rVV10": 9.2, "HSE06-D3(BJ)": 9.1, "rev-vdW-DF2": 9.8, "RPBE": null, "ωB97M-V": 7.6}, "spread_in_decades": 2.2}]}, {"of": "Backwards from the path's end over saddle 1. The molecule can desorb instead, so this doesn't rank gases by how readily they react.", "rates": [{"celsius": 100, "log10_per_second": {"r²SCAN+rVV10": 6.7, "HSE06-D3(BJ)": 5.3, "rev-vdW-DF2": 6.5, "RPBE": 7.1, "ωB97M-V": 6.1}, "spread_in_decades": 1.4}, {"celsius": 200, "log10_per_second": {"r²SCAN+rVV10": 8.0, "HSE06-D3(BJ)": 6.9, "rev-vdW-DF2": 7.9, "RPBE": 8.3, "ωB97M-V": 7.6}, "spread_in_decades": 1.1}, {"celsius": 300, "log10_per_second": {"r²SCAN+rVV10": 8.9, "HSE06-D3(BJ)": 8.0, "rev-vdW-DF2": 8.8, "RPBE": 9.1, "ωB97M-V": 8.5}, "spread_in_decades": 0.9}, {"celsius": 400, "log10_per_second": {"r²SCAN+rVV10": 9.5, "HSE06-D3(BJ)": 8.8, "rev-vdW-DF2": 9.4, "RPBE": 9.7, "ωB97M-V": 9.2}, "spread_in_decades": 0.7}]}]}, "notes": ["Where two minima follow each other on the path, the saddle between them wasn't located. They can differ in conformation or in bonding."], "states": {"about": "All of these are r²SCAN+rVV10's, unless a key names another method. An atom's number is its place in the cell, and a bonded neighbour is any atom within about 1.3 times the sum of the covalent radii, which at a saddle can be a mere contact. Energies count from the surface before the step, with any arriving gas far away. An imaginary wavenumber is from DFT's curvature along a direction that the optimiser's model gave, so its size is a lower limit. Stiff vibrations are the harmonic ones above 1300 cm⁻¹, of the atoms around the reacting bonds alone. A slab's gap and edges are those of the whole thin slab at its k-points, surface states and underside included, so they aren't the material's own. Where a molecule has no bound empty level, its LUMO is a state of its box. The dipole is the whole cell's, and is positive where its positive end is on top.", "in_order": [{"state": "the surface before the step", "is": "a minimum", "lengths_Å": {"N103–H105": 1.01, "H105–N97": 2.85}, "stiff_vibrations_per_cm": [1570, 1588, 3473, 3482, 3580, 3585], "bonded_neighbours_Å": {"N97": "H99 1.01, H98 1.01, Al85 1.83", "N103": "H105 1.01, H104 1.02, Al87 1.83", "H105": "N103 1.01"}, "bader_charges_e": {"N97": -1.55, "N103": -1.55, "H105": 0.35}, "gap_eV": {"r²SCAN+rVV10": 4.15, "HSE06-D3(BJ)": 4.92}, "band_edges_from_the_vacuum_eV": {"r²SCAN+rVV10": {"highest_filled": -5.27, "lowest_empty": -1.12}, "HSE06-D3(BJ)": {"highest_filled": -5.93, "lowest_empty": -1.0}}, "dipole_e_Å": 0.0}, {"state": "the arriving gas", "is": "a molecule of MoO₂Cl₂", "lengths_Å": {"Mo145–Cl148": 2.25}, "bonded_neighbours_Å": {"Mo145": "O146 1.68, O147 1.68, Cl149 2.25, Cl148 2.25", "Cl148": "Mo145 2.25"}, "bader_charges_e": {"Mo145": 2.46, "Cl148": -0.48}, "homo_lumo_gap_eV": {"r²SCAN+rVV10": 4.18, "HSE06-D3(BJ)": 5.28}}, {"state": "the adsorbed complex", "is": "a minimum off the path, the lowest that was found with the gas whole, which may lie at another site", "energy_eV": -1.63, "lengths_Å": {"Mo145–Cl148": 2.54, "Mo145–N103": 2.22, "Mo145–N97": 2.41}, "stiff_vibrations_per_cm": [1575, 1582, 3353, 3442, 3447, 3510], "bonded_neighbours_Å": {"N97": "H98 1.02, H99 1.02, Al85 1.86, Mo145 2.41", "N103": "H105 1.02, H104 1.02, Al87 1.88, Mo145 2.22", "Mo145": "O146 1.68, O147 1.72, N103 2.22, N97 2.41, Cl149 2.31, Cl148 2.54", "Cl148": "Mo145 2.54"}, "bader_charges_e": {"N97": -1.51, "N103": -1.47, "Mo145": 2.56, "Cl148": -0.68, "sum over the atoms from the gas": -0.3}, "gap_eV": {"r²SCAN+rVV10": 2.13, "HSE06-D3(BJ)": 3.18}, "dipole_e_Å": -1.01, "other_bonds_since_the_reactants": "N97–Mo145 formed"}, {"state": "the path's start", "is": "a minimum", "energy_eV": -1.34, "lengths_Å": {"Mo145–N103": 2.24, "N103–H105": 1.02, "Mo145–Cl148": 2.34, "H105–Cl148": 2.7, "H105–N97": 2.33}}, {"state": "saddle 1", "is": "a saddle", "energy_eV": -0.98, "lengths_Å": {"Mo145–N103": 2.09, "N103–H105": 1.38, "Mo145–Cl148": 2.4, "H105–Cl148": 3.54, "H105–N97": 1.24}, "angles_deg": {"H105–N103–Mo145": 101, "Cl148–Mo145–N103": 79}, "imaginary_wavenumber_per_cm": 839, "stiff_vibrations_per_cm": [1501, 1593, 1644, 3460, 3463, 3543], "bonded_neighbours_Å": {"N97": "H98 1.02, H99 1.02, H105 1.24, Al85 1.90", "N103": "H104 1.02, Al87 1.88, Mo145 2.09", "H105": "N97 1.24", "Mo145": "O146 1.70, O147 1.72, N103 2.09, Cl149 2.32, Cl148 2.40", "Cl148": "Mo145 2.40"}, "bader_charges_e": {"N97": -1.43, "N103": -1.59, "H105": 0.49, "Mo145": 2.52, "Cl148": -0.6}, "gap_eV": {"r²SCAN+rVV10": 2.08, "HSE06-D3(BJ)": 3.12}, "dipole_e_Å": -0.92}, {"state": "intermediate 1", "is": "a minimum", "energy_eV": -1.26, "lengths_Å": {"Mo145–N103": 1.99, "N103–H105": 2.82, "Mo145–Cl148": 2.45, "H105–Cl148": 4.47, "H105–N97": 1.02}}, {"state": "intermediate 2", "is": "a minimum", "energy_eV": -1.35, "lengths_Å": {"Mo145–N103": 1.97, "N103–H105": 2.89, "Mo145–Cl148": 2.52, "H105–Cl148": 2.37, "H105–N97": 1.03}}, {"state": "saddle 2", "is": "a saddle", "energy_eV": -1.21, "lengths_Å": {"Mo145–N103": 1.91, "N103–H105": 3.01, "Mo145–Cl148": 3.03, "H105–Cl148": 2.02, "H105–N97": 1.05}, "angles_deg": {"H105–N103–Mo145": 82, "Cl148–Mo145–N103": 70}, "imaginary_wavenumber_per_cm": 63, "stiff_vibrations_per_cm": [1460, 1632, 1647, 2790, 2894, 3067, 3258], "bonded_neighbours_Å": {"N97": "H98 1.03, H105 1.05, H99 1.05, Al85 1.90", "N103": "H104 1.04, Al87 1.84, Mo145 1.91", "H105": "N97 1.05", "Mo145": "O146 1.70, O147 1.73, N103 1.91, Cl149 2.27", "Cl148": "none"}, "bader_charges_e": {"N97": -1.5, "N103": -1.6, "H105": 0.47, "Mo145": 2.51, "Cl148": -0.74}, "gap_eV": {"r²SCAN+rVV10": 2.64, "HSE06-D3(BJ)": 3.69}, "dipole_e_Å": -1.09}, {"state": "the path's end", "is": "a minimum", "energy_eV": -1.5, "lengths_Å": {"Mo145–N103": 1.88, "N103–H105": 3.06, "Mo145–Cl148": 3.98, "H105–Cl148": 2.04, "H105–N97": 1.04}, "stiff_vibrations_per_cm": [1431, 1647, 1659, 2726, 2792, 2983, 3289], "bonded_neighbours_Å": {"N97": "H98 1.03, H105 1.04, H99 1.05, Al85 1.92", "N103": "H104 1.06, Al87 1.87, Mo145 1.88", "H105": "N97 1.04", "Mo145": "O146 1.70, O147 1.72, N103 1.88, Cl149 2.25", "Cl148": "none"}, "bader_charges_e": {"N97": -1.48, "N103": -1.56, "H105": 0.46, "Mo145": 2.49, "Cl148": -0.75}, "gap_eV": {"r²SCAN+rVV10": 1.98, "HSE06-D3(BJ)": 2.96}, "dipole_e_Å": -0.83}, {"state": "the surface after the step", "is": "a minimum", "lengths_Å": {"Mo145–N103": 1.93}, "stiff_vibrations_per_cm": [1566, 3476, 3506, 3620], "bonded_neighbours_Å": {"N97": "H98 1.01, H99 1.01, Al85 1.81", "N103": "H104 1.02, Al87 1.84, Mo145 1.93", "Mo145": "O147 1.69, O146 1.72, N103 1.93, N109 2.42, Cl149 2.34"}, "bader_charges_e": {"N97": -1.58, "N103": -1.55, "Mo145": 2.54}, "gap_eV": {"r²SCAN+rVV10": 2.95, "HSE06-D3(BJ)": 4.03}, "band_edges_from_the_vacuum_eV": {"r²SCAN+rVV10": {"highest_filled": -6.7, "lowest_empty": -3.75}, "HSE06-D3(BJ)": {"highest_filled": -7.38, "lowest_empty": -3.36}}, "dipole_e_Å": -0.83, "other_bonds_since_the_reactants": "N109–Mo145 formed"}, {"state": "the leaving gas", "is": "a molecule of HCl", "lengths_Å": {"H105–Cl148": 1.28}, "stiff_vibrations_per_cm": [2973], "bonded_neighbours_Å": {"H105": "Cl148 1.28", "Cl148": "H105 1.28"}, "bader_charges_e": {"H105": 0.29, "Cl148": -0.29}, "homo_lumo_gap_eV": {"r²SCAN+rVV10": 7.77, "HSE06-D3(BJ)": 8.29}}]}, "structures": {"about": "Positions in Å of the reacting groups and the atoms that hold them, with the vacuum along +z. The slab is periodic in its plane, so two bonded atoms may be printed a cell apart. The minima and saddles are r²SCAN+rVV10's.", "the path's start": "Al85 -2.14 7.33 17.55; Al87 0.61 8.75 17.54; N97 -1.90 7.13 19.34; H98 -1.28 6.51 19.84; H99 -2.55 7.54 20.00; N103 0.80 8.50 19.43; H104 1.34 9.33 19.71; H105 -0.15 8.60 19.79; Mo145 1.65 7.01 20.88; O146 3.13 7.18 20.06; O147 0.71 5.83 20.10; Cl148 0.76 8.61 22.33; Cl149 2.36 5.83 22.72", "saddle 1": "Al85 -2.15 7.33 17.49; Al87 0.60 8.77 17.57; N97 -1.80 7.21 19.36; H98 -1.52 6.35 19.81; H99 -2.52 7.63 19.93; N103 0.52 8.42 19.41; H104 0.50 9.33 19.88; H105 -0.75 7.87 19.46; Mo145 1.54 7.17 20.74; O146 3.10 7.12 20.05; O147 0.64 5.88 20.02; Cl148 1.26 9.12 22.10; Cl149 1.82 6.10 22.77", "saddle 2": "Al85 -2.15 7.30 17.49; Al87 0.61 8.78 17.54; N97 -2.18 6.83 19.33; H98 -1.43 6.25 19.72; H99 -3.09 6.32 19.51; N103 0.68 8.46 19.35; H104 -0.10 8.98 19.79; H105 -2.14 7.64 19.99; Mo145 1.07 7.26 20.78; O146 2.61 6.75 20.26; O147 0.08 5.85 20.62; Cl148 -1.41 8.88 21.41; Cl149 1.47 7.90 22.91", "the path's end": "Al85 -2.15 7.28 17.48; Al87 0.60 8.78 17.54; N97 -2.12 6.75 19.32; H98 -1.29 6.31 19.74; H99 -2.95 6.12 19.49; N103 0.66 8.41 19.37; H104 -0.24 8.81 19.79; H105 -2.25 7.60 19.90; Mo145 1.29 7.26 20.71; O146 2.83 6.73 20.23; O147 0.25 5.88 20.71; Cl148 -2.00 9.51 20.59; Cl149 1.34 8.27 22.72"}, "notes_on_the_results": {"doubts": ["Another proposed path, which might be lower, came to nothing in DFT. The path has a hump, at which no saddle was found."]}, "run_times": ["search for the step's paths with the learned potential PET-MAD and D3(BJ) (149 atoms): 10,087 s on 16 vCPUs (AMD EPYC).", "first guesses at the step's saddles with the learned potential PET-MAD and D3(BJ) (149 atoms): 771 s on 16 vCPUs (AMD EPYC).", "searches for saddles and their ends with a learned potential, and not DFT, 3 runs (149 atoms): 26 to 535 s each on one shared H100.", "turning groups about their bonds, with no energies: 3 s on 4 vCPUs (AMD EPYC).", "relaxations with a learned potential, and not DFT, 2 runs (147 to 149 atoms): 36 to 53 s each on one shared H100.", "checks of the proposed structures with the learned potential PET-MAD and D3(BJ), 2 runs (149 atoms): 48 to 452 s each on 8 vCPUs (AMD EPYC).", "r²SCAN+rVV10 relaxation in our DFT code, with the learned potential PET-MAD choosing the steps, 10 runs (144 to 149 atoms): 43 to 152 s each on 16 vCPUs (AMD EPYC, Intel Xeon).", "r²SCAN+rVV10 single point in our DFT code, with a search for lower electronic states, 16 runs (144 to 149 atoms): 36 to 119 s each on 16 vCPUs (AMD EPYC).", "r²SCAN+rVV10 relaxation of a molecule in our DFT code, with the learned potential PET-MAD choosing the steps, 2 runs (2 to 5 atoms): 17 to 28 s each on 8 vCPUs (AMD EPYC).", "r²SCAN+rVV10 single point of a molecule in our DFT code, with a search for lower electronic states, 2 runs (2 to 5 atoms): 25 to 26 s each on 8 vCPUs (AMD EPYC).", "r²SCAN+rVV10 search for saddles and their ends in our DFT code, with the learned potential PET-MAD choosing the steps (149 atoms): 3,652 s on 16 vCPUs (AMD EPYC).", "search for the lowest product with the learned potential PET-MAD and D3(BJ) (149 atoms): 1,214 s on 16 vCPUs (AMD EPYC).", "rev-vdW-DF2 single point in our DFT code, with a search for lower electronic states, 2 runs (144 to 147 atoms): 42 to 133 s each on 16 vCPUs (AMD EPYC, Intel Xeon).", "RPBE single point in our DFT code, with a search for lower electronic states, 2 runs (144 to 147 atoms): 26 to 38 s each on 16 vCPUs (AMD EPYC).", "HSE06-D3(BJ) single point in our DFT code, with a search for lower electronic states, 2 runs (144 to 147 atoms): 14 to 17 s each on one H200.", "ωB97M-V single point in our DFT code, with a search for lower electronic states, 2 runs (144 to 147 atoms): 26 to 29 s each on one H200.", "rev-vdW-DF2 single point of a molecule in our DFT code, with a search for lower electronic states, 2 runs (2 to 5 atoms): 18 to 21 s each on 8 vCPUs (AMD EPYC).", "RPBE single point of a molecule in our DFT code, with a search for lower electronic states, 2 runs (2 to 5 atoms): 9 to 11 s each on 8 vCPUs (AMD EPYC).", "HSE06-D3(BJ) single point of a molecule in our DFT code, with a search for lower electronic states, 2 runs (2 to 5 atoms): 18 to 19 s each on 8 vCPUs (AMD EPYC).", "ωB97M-V single point of a molecule in our DFT code, with a search for lower electronic states, 2 runs (2 to 5 atoms): 39 to 49 s each on 8 vCPUs (AMD EPYC).", "rev-vdW-DF2 single points on 5 structures in our DFT code, with a search for lower electronic states (149 atoms): 255 s on 16 vCPUs (AMD EPYC).", "RPBE single points on 5 structures in our DFT code, with a search for lower electronic states (149 atoms): 159 s on 16 vCPUs (AMD EPYC).", "HSE06-D3(BJ) single points on 5 structures in our DFT code, with a search for lower electronic states (149 atoms): 82 s on one H200.", "ωB97M-V single points on 5 structures in our DFT code, with a search for lower electronic states (149 atoms): 132 s on one H200.", "r²SCAN+rVV10 force constants by finite differences in our DFT code, 6 runs (144 to 149 atoms): 320 to 728 s each on 16 vCPUs (AMD EPYC).", "r²SCAN+rVV10 force constants by finite differences in our DFT code, 2 runs (2 to 5 atoms): 31 to 70 s each on 8 vCPUs (AMD EPYC)."]}